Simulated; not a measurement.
{"formula": "Fe14CoSi", "space_group": "Cmmm", "property": "orbital make-up of the electronic states", "method": {"name": "r²SCAN, with Löwdin's projections of the states", "program": "our DFT code", "known_error": "In our tests on 61 crystals, our DFT code and VASP agreed within 0.05 eV on a centre and 1 point on a share nine times in ten, but another choice of orbitals often changes a share by 10 to 60% of itself, and typically moves a centre by 0.1 eV, or by 0.3 for an early metal's d and 0.7 for a metal's p."}, "notes": ["Our DFT code projects the states on free atoms' orbitals, made orthogonal by Löwdin's method, and our own script averages over energy, so counts and shares are approximate.", "A shell's centre is the mean energy of the middle 80% of its filled states, over all its element's atoms, and its marks are the means around their 10% and 90% points. Its count includes its share of the bonds, so a formally empty shell has one too.", "Energies are from the Fermi level, and states are counted down to −12 eV, or −17 for Si 3p. A shell may have gaps between its marks, so its centre is a mean and needn't be a level. Weight in a distant band can pull a mark far out, and the centre too.", "Densities of states are of both spins, and are converged to about 5%, except beside narrow peaks and in dips. Those at the Fermi level are averaged over about 0.1 eV, so beside a steep edge they take in its tail.", "The rest of the states lies in shells that aren't named, such as most elements' outer s, or in no orbital, as between the atoms. Most metals' empty p shells aren't projected on, so their neighbours' counts and shares take in part of that weight.", "The remaining notes are on the crystal's structure and ground state.", "r²SCAN puts the magnetic metals Cr, Fe and Co too low in energy beside many of their compounds, so one that has been made can seem unstable, most of all where that element is among its competing phases.", "r²SCAN can give a metal moments that are too large, or that the real one lacks, and can choose the wrong order."], "values": {"filled_shells": {"Fe 3d": {"electrons_per_atom": 6.8, "centre_eV": -2.45, "lower_mark_eV": -4.6, "upper_mark_eV": -0.8}, "Co 3d": {"electrons_per_atom": 7.7, "centre_eV": -2.87, "lower_mark_eV": -4.9, "upper_mark_eV": -1.4}, "Si 3p": {"electrons_per_atom": 3.3, "centre_eV": -4.68, "lower_mark_eV": -6.9, "upper_mark_eV": -1.4}}, "states_at_the_fermi_level_per_eV_per_atom": 0.52, "mean_states_per_eV_per_atom_in_ranges_from_the_fermi_level": {"−1.5 to 0 eV": 1.23, "−0.3 to 0 eV": 0.55, "0 to 0.3 eV": 0.45, "0 to 1.5 eV": 0.56}, "shares_at_the_fermi_level_percent": {"Fe 3d": 81, "Si 3p": 3, "Co 3d": 3, "the rest": 13}, "states_at_the_fermi_level_per_eV_per_atom_of_its_element": {"Fe 3d": 0.49, "Co 3d": 0.24, "Si 3p": 0.25}}, "structure": {"cell": {"a": 5.749, "b": 8.035, "c": 8.026}, "sites": [["Fe", "2a", 0, 0, 0], ["Fe", "2b", 0.5, 0, 0], ["Fe", "4e", 0.25, 0.25, 0], ["Fe", "4f", 0.25, 0.25, 0.5], ["Fe", "8n", 0, 0.246, 0.2527], ["Fe", "8o", 0.2543, 0, 0.2509], ["Co", "2c", 0.5, 0, 0.5], ["Si", "2d", 0, 0, 0.5]], "relaxed_in": "r²SCAN", "starting_structure": "a calculated one from the Alexandria database"}, "ground_state": {"method": "r²SCAN", "program": "our DFT code", "energy_above_hull_meV_per_atom": 14, "magnetic_order": "ferromagnetic"}, "notes_on_the_results": {"notes": ["Within 1.5 eV of the Fermi level the density of states, per eV and atom and averaged over about 0.1 eV, is highest (1.78) at the lower end of that range. Within 1.5 eV of the Fermi level it is lowest (0.38) at +0.25 eV."]}, "run_times": {"this_property": ["Our DFT code, r²SCAN single point with density of states (16 atoms, 320 k-points, 1,568-point k-mesh for the density of states, spin-polarised): 1.9 min on 16 vCPUs (AMD EPYC)."]}}